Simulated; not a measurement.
{"formula": "K7(P6O18)(NO3)·H2O", "space_group": "P1", "property": "surface energy and band edges", "of": {"face": "(1 0 0)", "terminations": ["H (out of OH), with O at 0.94 Å and H at 1.44 Å beneath it as cut", "O, with O at 0.28 Å, K at 0.50 Å, K at 0.69 Å, K at 0.91 Å, O (out of OH) at 1.04 Å and P2O2 at 1.29 Å beneath it as cut"]}, "method": {"name": "r²SCAN on a slab", "program": "dft"}, "notes": ["The cut isn't flat, but goes round some atoms.", "The cut breaks 18.6 K–O (2.64 to 3.40 Å) bonds per nm², besides 1.1 H···O (1.75 Å) hydrogen bonds, for the two new faces together.", "The slab's two sides differ, so its energy and stress are their means, and any pair of numbers is in the order of the terminations.", "The slab is bare and stoichiometric. A learned potential (PET-OMat) chose its cut.", "The remaining notes are on the crystal's structure and ground state.", "The gap in r²SCAN is typically 20 to 30% too narrow, by our tests."], "caution": "Some of these results are doubtful; see the notes after them.", "values": {"mean_surface_energy_J_per_m2": null, "ionisation_energy_eV": null, "electron_affinity_eV": null}, "structure": {"cell": {"a": 6.528, "b": 9.693, "c": 9.736, "alpha": 75.78, "beta": 73.18, "gamma": 73.64}, "sites": [["K", "1a", 0, 0, 0], ["K", "1a", 0.0392, 0.605, 0.3833], ["K", "1a", 0.5325, 0.2915, 0.2764], ["K", "1a", 0.5677, 0.9016, 0.6722], ["K", "1a", 0.6001, 0.7415, 0.1142], ["K", "1a", 0.7806, 0.4559, 0.8372], ["K", "1a", 0.9422, 0.1798, 0.5723], ["P", "1a", 0.1019, 0.3104, 0.1317], ["P", "1a", 0.1059, 0.754, 0.744], ["P", "1a", 0.2102, 0.5918, 0.0165], ["P", "1a", 0.349, 0.3139, 0.651], ["P", "1a", 0.4636, 0.1523, 0.9228], ["P", "1a", 0.4681, 0.5939, 0.5358], ["N", "1a", 0.1107, 0.9456, 0.3624], ["H", "1a", 0.5111, 0.9724, 0.2898], ["H", "1a", 0.7475, 0.9447, 0.3117], ["O", "1a", 0.0385, 0.7038, 0.0924], ["O", "1a", 0.0936, 0.3362, 0.2779], ["O", "1a", 0.0982, 0.4627, 0.0163], ["O", "1a", 0.1258, 0.9073, 0.723], ["O", "1a", 0.134, 0.3806, 0.6115], ["O", "1a", 0.1745, 0.8724, 0.2633], ["O", "1a", 0.2235, 0.6891, 0.5945], ["O", "1a", 0.2382, 1.0031, 0.3915], ["O", "1a", 0.2734, 0.6533, 0.8442], ["O", "1a", 0.2939, 0.2504, 0.8229], ["O", "1a", 0.3473, 0.2165, 0.0721], ["O", "1a", 0.4222, 0.5304, 0.0616], ["O", "1a", 0.4473, 0.998, 0.9448], ["O", "1a", 0.4712, 0.439, 0.648], ["O", "1a", 0.4774, 0.5711, 0.3882], ["O", "1a", 0.5105, 0.2001, 0.5711], ["O", "1a", 0.6358, 0.6553, 0.5612], ["O", "1a", 0.6656, 0.9614, 0.2379], ["O", "1a", 0.6817, 0.1904, 0.8639], ["O", "1a", 0.8861, 0.7182, 0.8002], ["O", "1a", 0.9134, 0.9631, 0.435], ["O", "1a", 0.9356, 0.2458, 0.1094]], "relaxed_in": "r²SCAN", "starting_structure": "a measured one from the Crystallography Open Database", "slab": {"atoms": 114, "thickness_A": 18.3, "surface_cell": {"a": 9.69, "b": 9.74, "gamma": 75.8}}}, "ground_state": {"method": "r²SCAN", "program": "dft", "energy_above_hull_meV_per_atom": 12, "magnetic_order": "none"}, "notes_on_the_results": {"notes": ["As cut, the slab has an electric field inside, from a polar cut or from charge that passes between its sides, and it wasn't relaxed. Another termination of this face needn't have one. Such a field tilts a slab's levels, and makes its energy depend on its thickness. So its figures are unreliable, and none is given as a value."], "on_the_method": {"known_error": "None applies, since it gives no value."}}, "run_times": {"this_property": ["The learned potential PET-OMat, first guess at the structure, which DFT may not use (38 atoms): 15 s on 4 vCPUs (Intel Xeon).", "The learned potential PET-OMat, screening and relaxations of candidate slabs, 7 runs: from 2.6 min (at most 128 atoms, 1 face) to 13 min (at most 128 atoms, 12 faces) on 16 vCPUs (Intel Xeon), summing to 34 min.", "r²SCAN single point, 23 runs: from 10 s (38 atoms, 20 k-points) to 9.8 min (114 atoms, 36 k-points, cell with vacuum) on 16 vCPUs, summing to 56 min.", "r²SCAN single point with band energies (38 atoms, 18 k-points, bands at 1 k-point): 16 s on 16 vCPUs (Intel Xeon).", "r²SCAN single point with band energies (38 atoms, 12 k-points, bands at 1 k-point): 20 s on 4 vCPUs (AMD EPYC).", "HSE06 single point with band energies (38 atoms, 12 k-points, bands at 2 k-points): 35 s on 16 vCPUs (AMD EPYC).", "Together these used 24 vCPU-hours.", "These runs were for 8 cuts of its faces together."]}}